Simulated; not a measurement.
{"formula": "Ba2AuIn3Sn4", "space_group": "P-4m2", "property": "Mössbauer parameters", "of": {"nucleus": "197Au"}, "method": {"name": "r²SCAN", "program": "dft", "known_error": "Those of linear gold(I) were 11 to 38% too small, and those of square-planar gold(III) up to 1.9 mm/s off, most of all where the measured one is near zero."}, "notes": ["Spin–orbit coupling is left out, which can move the gradients at and beside Au, In and Sn. In our tests it moved some heavy elements' by next to nothing, and Bi's in Bi₂Se₃ by over half.", "The line was fitted to shifts from −1.47 to +2.45 mm/s, so one outside that range may be further off.", "The remaining notes are on the crystal's structure and ground state.", "r²SCAN puts grey tin, the reference for Sn, about 0.1 eV per atom too far below white tin, the metal (against the real difference in Mehl et al., arXiv:2010.07168). So a metal's formation energy can be about 0.1 eV too high for each Sn atom, as our fit to measured intermetallics also finds, with a wide scatter. That changes its energy above the hull only where elemental Sn is a competing phase."], "values": {"sites": {"Au": {"isomer_shift_mm_per_s": null, "quadrupole_splitting_mm_per_s": -0.56, "Vzz_1e21_V_per_m2": -5.28, "asymmetry": 0, "Vzz_axis": "along c"}}}, "structure": {"cell": {"a": 5.172, "c": 11.279}, "sites": [["Ba", "2g", 0, 0.5, 0.2356], ["Au", "1a", 0, 0, 0], ["In", "1b", 0.5, 0.5, 0], ["In", "2g", 0, 0.5, 0.6299], ["Sn", "1c", 0.5, 0.5, 0.5], ["Sn", "1d", 0, 0, 0.5], ["Sn", "2g", 0, 0.5, 0.8812]], "relaxed_in": "r²SCAN", "starting_structure": "a calculated one from the Alexandria database"}, "ground_state": {"method": "r²SCAN", "program": "dft", "energy_above_hull_meV_per_atom": 64, "magnetic_order": "none"}, "notes_on_the_results": {"notes": ["The parameters are for atoms at rest. Velocities are for the γ ray of 77.3 keV. The splitting has the sign of eQVzz, for the ground level's tabulated quadrupole moment Q of +547 mb (Stone, IAEA, INDC(NDS)-0833, 2021).", "At Au the isomer shift comes out as +2.65 mm/s.", "By Löwdin's projections in the DFT code, Au's d orbitals hold 9.70 electrons, and dxy + dx²−y² − (dxz + dyz)/2 − dz² is −0.01, with z along the axis of Vzz. These counts move charge from anions to cations, so they compare only between sites with like neighbours, and to about 0.03 electron. A positive imbalance makes Vzz more positive, but uneven p orbitals, which aren't counted, often outweigh it.", "The isomer shift is against a source in Pt, from the density at the nucleus by a straight line that is fitted to the measured shifts of 12 sites. It misses those by nearly a fifth of their range, so the shift isn't given as a value."]}, "run_times": {"this_property": ["r²SCAN single point with electric field gradients (10 atoms, 1,210 k-points): 2.7 min on 4 vCPUs (Intel Xeon).", "r²SCAN single point with electric field gradients on a coarser k-mesh as a check (10 atoms, 576 k-points): 70 s on 4 vCPUs (Intel Xeon).", "r²SCAN single point (10 atoms, 294 k-points): 1.9 min on 4 vCPUs (Intel Xeon).", "Together these used 23 vCPU-minutes."]}}